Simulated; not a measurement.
{"formula": "InGaSnO5", "space_group": "P2/m", "property": "electronic permittivity and Born charges", "method": {"name": "HSE06 perturbation theory, with the ions held, on the structure from r²SCAN", "program": "dft", "known_error": "In our tests of HSE06 on 19 crystals without moments, the electronic permittivity was typically 2% from the measured one, and at worst 35% too low."}, "notes": ["The indices and the reflectance, at normal incidence, hold well below the gap and above the vibrations, and the polarisability is by Clausius and Mossotti's relation. A single permittivity is a mean over directions, and the single index and the reflectance follow from the mean electronic permittivity. The principal indices are listed lowest first, and the birefringence is their spread.", "Tensors have x along a and y in the plane of a and b, and a Born tensor is that of the atom at its site's listed position, with a row for each direction of the field. An element's sites are numbered in the structure's order.", "The structure's stability wasn't tested in HSE06.", "The values leave out spin–orbit coupling.", "The remaining notes are on the crystal's structure and ground state.", "The gap of an oxide of Zn, Cd, In or tetravalent Sn in r²SCAN is often half the real one."], "caution": "Some of these results are doubtful; see the notes after them.", "values": {"electronic_permittivity": 3.6, "refractive_index": 1.9, "principal_refractive_indices": [1.857, 1.885, 1.95], "birefringence": 0.093, "reflectance_below_the_gap": 0.096, "electronic_polarisability_Å3_per_formula_unit": 11.4, "electronic_permittivity_tensor": [[3.49, 0, 0.05], [0, 3.8, 0], [0.05, 0, 3.51]], "born_charges_e": [{"site": "In1", "mean": 3.25, "tensor": [[2.94, 0, 0.05], [0, 3.46, 0], [-0.16, 0, 3.36]]}, {"site": "In2", "mean": 3.33, "tensor": [[3.15, 0, -0.11], [0, 3.47, 0], [-0.14, 0, 3.36]]}, {"site": "Ga1", "mean": 2.91, "tensor": [[2.69, 0, -0.16], [0, 3.03, 0], [0.16, 0, 3.01]]}, {"site": "Ga2", "mean": 2.95, "tensor": [[2.79, 0, -0.08], [0, 2.97, 0], [0.07, 0, 3.1]]}, {"site": "Sn1", "mean": 4.14, "tensor": [[4.22, 0, 0.92], [0, 4.57, 0], [0.58, 0, 3.64]]}, {"site": "Sn2", "mean": 4.3, "tensor": [[4.32, 0, -0.5], [0, 4.59, 0], [-0.49, 0, 3.98]]}, {"site": "Sn3", "mean": 4.13, "tensor": [[4.3, 0, 0.59], [0, 4.6, 0], [0.49, 0, 3.51]]}, {"site": "O1", "mean": -2.07, "tensor": [[-1.54, 0, 0.68], [0, -2.4, 0], [0.56, 0, -2.27]]}, {"site": "O2", "mean": -2.04, "tensor": [[-2.64, 0, -0.4], [0, -2.12, 0], [-0.37, 0, -1.37]]}, {"site": "O3", "mean": -2.04, "tensor": [[-1.39, 0, -0.26], [0, -2.22, 0], [-0.34, 0, -2.52]]}, {"site": "O4", "mean": -2.08, "tensor": [[-1.55, 0, 0.28], [0, -2.35, 0], [0.34, 0, -2.34]]}, {"site": "O5", "mean": -2.11, "tensor": [[-2.37, 0, -0.09], [0, -1.97, 0], [-0.06, 0, -1.99]]}, {"site": "O6", "mean": -2.09, "tensor": [[-1.41, 0, -0.46], [0, -2.22, 0], [-0.31, 0, -2.65]]}, {"site": "O7", "mean": -2.2, "tensor": [[-2.92, 0, -0.47], [0, -2.3, 0], [-0.34, 0, -1.36]]}, {"site": "O8", "mean": -2.11, "tensor": [[-2.41, 0, -0.1], [0, -1.94, 0], [-0.08, 0, -1.98]]}, {"site": "O9", "mean": -2.05, "tensor": [[-1.5, 0, 0.68], [0, -2.43, 0], [0.5, 0, -2.2]]}, {"site": "O10", "mean": -2.01, "tensor": [[-2.4, 0, -0.35], [0, -2.16, 0], [-0.36, 0, -1.47]]}]}, "structure": {"cell": {"a": 10.911, "b": 3.216, "c": 11.845, "beta": 99.16}, "sites": [["In", "2m", 0.3819, 0, 0.3299], ["In", "2n", 0.3031, 0.5, 0.0766], ["Ga", "2m", 0.4008, 0, 0.8483], ["Ga", "2n", 0.0853, 0.5, 0.2645], ["Sn", "1a", 0, 0, 0], ["Sn", "1c", 0, 0, 0.5], ["Sn", "2n", 0.3095, 0.5, 0.5926], ["O", "2m", 0.0482, 0, 0.334], ["O", "2m", 0.1852, 0, 0.0271], ["O", "2m", 0.3012, 0, 0.706], ["O", "2m", 0.3091, 0, 0.4845], ["O", "2m", 0.4273, 0, 0.1503], ["O", "2n", 0.0035, 0.5, 0.1156], ["O", "2n", 0.1156, 0.5, 0.548], ["O", "2n", 0.2538, 0.5, 0.2567], ["O", "2n", 0.3721, 0.5, 0.9164], ["O", "2n", 0.4953, 0.5, 0.636]], "relaxed_in": "r²SCAN", "starting_structure": "a calculated one from the Materials Project"}, "ground_state": {"method": "r²SCAN", "program": "dft", "energy_above_hull_meV_per_atom": 15, "magnetic_order": "none"}, "notes_on_the_results": {"notes": ["Those differ slightly, which adds to the error of any difference between the runs, and can by itself fail a check.", "The field's k-mesh was a little too coarse. So HSE06's response is corrected by two thirds of the change that r²SCAN shows from that mesh to a converged one, since HSE06's electronic permittivity changed by about that share in our tests. Uncorrected, the mean electronic permittivity is 3.58."]}, "run_times": {"this_property": ["HSE06 single point (32 atoms, 12 k-points): 18 s on 16 vCPUs (Intel Xeon).", "HSE06 DFPT permittivity and Born charges with their ground state (32 atoms, 12 k-points): 12 min on 32 vCPUs (AMD EPYC).", "r²SCAN DFPT permittivity and Born charges with their ground state (32 atoms, 12 k-points): 59 s on 16 vCPUs (AMD EPYC).", "r²SCAN DFPT permittivity and Born charges with their ground state (32 atoms, 42 k-points, further k-points of its own for the field's response): 1.8 min on 16 vCPUs (AMD EPYC).", "Together these used 7.3 vCPU-hours."]}}